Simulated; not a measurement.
{"formula": "La2Pd2SbAs", "space_group": "P-6m2", "property": "plasma frequency and Fermi velocity", "method": {"name": "r²SCAN", "program": "The DFT code and BoltzTraP2 26.3.1", "known_error": "In our tests on 28 metals, its plasma frequencies missed the measured ones by 13% in the median and were mostly too high, most of all in the magnets Fe and FeSn, at 1.7 and 2.6 times the measured."}, "notes": ["BoltzTraP2 interpolated the bands from 308 irreducible k-points. The sums over the Fermi surface are at 300 K, without spin–orbit coupling. The plasma frequency is Drude's, unscreened. All electrons are taken to have one mean free path λ, which isn't calculated. Correlations that make electrons heavier are left out."], "caution": "Some of these results are doubtful; see the notes after them.", "structure": {"cell": {"a": 4.52, "c": 8.157}, "sites": [["La", "2g", 0, 0, 0.2398], ["Pd", "1c", "1/3", "2/3", 0], ["Pd", "1f", "2/3", "1/3", 0.5], ["Sb", "1d", "1/3", "2/3", 0.5], ["As", "1e", "2/3", "1/3", 0]], "relaxed_in": "r²SCAN", "starting_structure": "a calculated one from the Open Quantum Materials Database"}, "values": {"plasma_frequency_eV": 1.16, "rms_fermi_velocity_1e5_m_per_s": 2.5, "resistivity_times_mean_free_path_1e-16_ohm_m2": 126, "lowest_plasma_frequency_eV": 0.56, "highest_plasma_frequency_eV": 1.37, "resistivity_times_mean_free_path_along_best_axis_1e-16_ohm_m2": 93.6, "resistivity_times_mean_free_path_along_worst_axis_1e-16_ohm_m2": 411}, "ground_state": {"method": "r²SCAN", "program": "dft", "energy_above_hull_meV_per_atom": 19, "magnetic_order": "none"}, "notes_on_the_results": {"notes": ["The plasma frequency is 1.37 eV in the ab plane and 0.56 along c, with a root mean square of 1.16. On their own k-mesh, these sums have 0.20 states per eV and atom at the Fermi level.", "The resistivity times λ is 93.6 × 10⁻¹⁶ Ω m² in the ab plane and 411 along c, with a harmonic mean of 126.", "In this method it has few carriers, whose number rests on a slight overlap of the bands, so these figures are only rough."]}, "run_times": {"this_property": ["r²SCAN single point with band energies, 2 runs (6 atoms, 405 k-points): 10 s (bands at 56 k-points) and 28 s (bands at 135 k-points) on 4 vCPUs (AMD EPYC).", "r²SCAN single point with band energies, 3 runs (6 atoms, 405 k-points): from 10 s to 14 s (both of those: bands at 320 k-points) on 16 vCPUs (AMD EPYC), summing to 37 s.", "BoltzTraP2, band interpolation and Boltzmann transport, 3 runs (6 atoms, 4 bands): from 3 s (56 irreducible k-points) to 4 s (308 irreducible k-points) on 4 vCPUs (AMD EPYC), summing to 10 s.", "Together these used 13 vCPU-minutes."]}}